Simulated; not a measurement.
{"formula": "RuSi4P4", "space_group": "P1", "property": "point defect", "of": {"defect": "Se on P's site", "site": ["P", "1a", 0.3425, 0.2297, 0.7592]}, "method": {"name": "r²SCAN supercell at one k-point, searched from several starting structures in PBEsol, corrected for its size, and set against HSE06's band edges", "program": "VASP 6.6.1, with our DFT code for the band edges and the permittivity, and pydefect 0.10.1 for the correction", "known_error": "Twenty donors' levels were 0.15 eV from measured ones on average, but the seven deeper than 0.1 eV were 0.4 off and the worst 1.4; formation energies were 0.5 eV off for Schottky and Frenkel pairs, nearly all in halides, and a like calculation of neutral oxygen vacancies was 0.8 eV off."}, "notes": ["Only the nearest neighbours are listed, so longer bonds may be left out.", "The remaining notes are on the crystal's structure and ground state.", "The gap in r²SCAN is typically 20 to 30% too narrow, by our tests."], "values": {"host_band_gap_eV": 2.24, "stable_charges": [1, -1], "transition_levels": [{"charges": "+1/-1", "above_valence_band_eV": 1.94, "below_conduction_band_eV": 0.31}], "formation_energy_with_fermi_level_at_valence_band_top_eV": {"+1": -0.28, "0": 1.92, "-1": 3.59}, "formation_energy_with_fermi_level_in_mid_gap_eV": 0.84, "growth_for_these_energies": {"favours_the_defect": "most", "chemical_potentials_from_elements_at_0_K_eV": {"Se": -0.67, "P": -0.39}, "in_equilibrium_with": ["solid RuSi₂ from the Materials Project", "solid SiSe₂ from the Materials Project"]}, "capture_of_a_carrier": {"charge_before": -1, "captures": "hole", "zero_phonon_line_eV": 1.68, "relaxation_energy_eV": 0.55, "mean_phonon_energy_meV": 29, "huang_rhys_factor": 18.7, "classical_barrier_to_nonradiative_capture_eV": 0.58, "emission_peak_if_radiative_eV": 1.13, "emission_width_at_300_K_eV": 0.42}}, "structure": {"cell": {"a": 4.952, "b": 5.652, "c": 6.181, "alpha": 85.5, "beta": 68.24, "gamma": 70.65}, "sites": [["Ru", "1a", 0, 0, 0], ["Si", "1a", 0.2375, 0.3455, 0.4333], ["Si", "1a", 0.3599, 0.5967, 0.8812], ["Si", "1a", 0.6713, 0.777, 0.2267], ["Si", "1a", 0.845, 0.974, 0.6902], ["P", "1a", 0.1609, 0.0181, 0.3199], ["P", "1a", 0.3425, 0.2297, 0.7592], ["P", "1a", 0.6209, 0.4132, 0.1237], ["P", "1a", 0.7677, 0.6447, 0.5643]], "relaxed_in": "r²SCAN", "starting_structure": "a calculated one from the Materials Project"}, "ground_state": {"method": "r²SCAN", "program": "our DFT code", "energy_above_hull_meV_per_atom": 0, "magnetic_order": "none"}, "notes_on_the_results": {"notes": ["Charges from +1 to −1 were calculated, in a supercell of 54 atoms whose images lie 9.6 Å apart. There, at one mean-value k-point, away from Γ, VASP relaxed 13 defect structures with PBEsol, and then, with r²SCAN, the best at each charge that the defect held. A relaxation stops, often at its first step in the second functional, once it is predicted to gain under 4 meV more in the first or 8 meV in the second, and that gain is counted. One that runs out of steps may have up to 50 meV left. The size correction (after Kumagai and Oba) uses a static permittivity of 15.4 to 17.8 by axis. Of three sites it is on the one that is lowest at a charge of +1, by 0.00 and 0.11 eV in PBEsol. Its other charges were started only there, and on another site its levels may differ. Of the four sites that P has, only three were calculated.", "Aligned by the mean electrostatic potential, HSE06's valence-band top lies 0.46 eV below r²SCAN's, and its conduction-band bottom 0.12 eV above r²SCAN's, whose gap is 1.66 eV with the supercell's settings. Unless it is said below, a deep level stays put while those edges move, so its depth changes by that edge's shift.", "The level (+1/−1) takes more than one electron at once (negative U), and there the charge 0 lies 0.26 eV higher.", "At a charge of +1, it has 3 Si at 2.36 to 2.48 Å and 1 Ru at 2.59 Å, where P had 3 Si at 2.26 to 2.32 Å and 1 Ru at 2.46 Å. At a charge of −1, it has 2 Si at 2.36 to 2.40 Å and 1 Ru at 2.64 Å, where P had 3 Si at 2.26 to 2.32 Å and 1 Ru at 2.46 Å (of which 1 Si is now 3.02 Å away), and one Si atom has moved 0.9 Å away from the defect's site.", "At a charge of −1 the defect can capture a hole from the valence-band top, which frees 1.68 eV. The atoms then move, by 3.9 amu^½ Å in mass-weighted distance, and give 0.55 eV to phonons, so the emission peaks at 1.13 eV. Of that relaxation, 0.02 eV is the correction for the cell's size, mostly for the ions' polarisation beyond it. The motion and its forces are only those within the cell. By the forces that set off that motion, the phonons' mean energy is 29 meV, and so the Huang–Rhys factor is 19. That makes the band 0.30 eV wide at half its height in the cold, and 0.42 eV at 300 K. The two states' parabolas cross 0.58 eV up, which is the classical barrier to capture without light. Any error in HSE06's gap passes into these energies. This capture is at the level (0/−1), 1.68 eV above the valence-band top and 0.56 eV below the conduction-band bottom. That isn't among the levels above, since the state at a charge of 0 misses being stable by 0.26 eV where it comes nearest. In that state, with one unpaired electron and 45% of the atoms' spin on one Si and four Ru, it has 3 Si at 2.41 to 2.48 Å and 1 Ru at 2.60 Å, where P had 3 Si at 2.26 to 2.32 Å and 1 Ru at 2.46 Å. Stiff modes rule the phonons' mean energy, so the Huang–Rhys factor is a lower bound. In our tests in GaN, this method's emission peaks were 0.15 to 0.9 eV too low.", "With the Fermi level less than 0.28 eV above the valence-band top its energy is below zero, so it would form until it had pushed the Fermi level back."]}, "run_times": {"this_property": ["Our DFT code, r²SCAN single point (9 atoms, 75 k-points): 9 s on 4 vCPUs (AMD EPYC).", "Our DFT code, HSE06 single point with band energies (9 atoms, 75 k-points, bands at 9 k-points): 2.1 min on 16 vCPUs (AMD EPYC).", "Our DFT code, r²SCAN single point with band energies (9 atoms, 150 k-points, bands at 4 k-points): 15 s on 4 vCPUs (AMD EPYC).", "Our DFT code, r²SCAN DFPT Γ-point phonons, permittivity and Born charges with their ground state (9 atoms, 120 k-points, further k-points of its own for the field's response): 59 s on 16 vCPUs (AMD EPYC).", "pydefect, finite-size charge corrections, 13 runs: 2 to 3 s each on 4 vCPUs (Intel Xeon), summing to 27 s.", "Its runs, timed or not, include those on the perfect crystal, and any on an element, but not those behind its hull of competing phases."]}}